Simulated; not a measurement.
{"formula": "Ag2Se", "space_group": "Pnma", "property": "Seebeck coefficient against doping and temperature", "of": {"carriers": "holes"}, "method": {"name": "Boltzmann equation at a constant relaxation time, on HSE06's bands with spin–orbit coupling, as our own script fitted them to its levels and r²SCAN's", "program": "The DFT code and BoltzTraP2 26.3.1", "known_error": "In our tests on five undoped semimetals at 300 K, it had the wrong sign in two, and missed the measured coefficients by 8 to 79 μV/K, while it gave another, Fe₂VAl, a false gap of about 1 eV. In later tests with the DFT code on ScAs and WSi₂, whose bands overlap by over 1 eV, it had the right signs, and missed their small coefficients by up to 7 μV/K. In our tests on 16 doped crystals with gaps under 1 eV in r²SCAN, it missed 66 measured coefficients by 20 μV/K in the median, and nine in ten by under 70."}, "notes": ["BoltzTraP2 interpolated the bands from 609 k-points that symmetry leaves distinct, and misses further points near the edges by about 2 meV.", "The undoped values hang on the gap, and the coefficient above all on the assumption that electrons and holes have the same relaxation time. At 300 K they hold only for a perfect crystal, since a real one's defects can outnumber so few carriers.", "Each mass is that of one parabolic band with as many holes and the same conductivity or Seebeck coefficient. Those are of the holes alone, and count the undoped crystal's own among them.", "The values without an axis are for grains of all orientations side by side.", "While one sign of carrier conducts, the coefficient depends on how the relaxation time changes with energy, and not on its length. The second set of values has scattering in proportion to the density of states, which in doped crystals missed measurements by more, nearly always falling short, and sometimes had the wrong sign.", "The highest power factor is sought among the dopings of 10¹⁷ to 10²¹ per cm³ that give the coefficient the carriers' own sign, and leave the Fermi level within 0.5 eV of the gap.", "Doping only moves the Fermi level in the static crystal's bands, which is crude at 10²¹ per cm³. Phonon drag and polarons are left out, and whether the crystal can be so doped or so heated isn't calculated.", "The remaining notes are on the crystal's structure and ground state.", "r²SCAN puts Cu's and Ag's filled d levels too high, so such a compound's gap is typically 0.6 to 1.1 eV too narrow, and can close."], "caution": "Some of these results are doubtful; see the notes after them.", "structure": {"cell": {"a": 7.163, "b": 4.887, "c": 6.993}, "sites": [["Ag", "4c", 0.0763, 0.25, 0.2012], ["Ag", "4c", 0.3899, 0.25, 0.9292], ["Se", "4c", 0.2823, 0.25, 0.5307]], "relaxed_in": "r²SCAN", "starting_structure": "a calculated one from the Open Quantum Materials Database"}, "values": {"net_doping_per_cm3": [1e+18, 1e+19, 1e+20, 1e+21], "seebeck_coefficient_microvolt_per_K": {"300 K": [558, 381, 198, 65], "600 K": [6, 286, 283, 113], "900 K": [-13, 50, 282, 147]}, "seebeck_coefficient_with_scattering_by_density_of_states_microvolt_per_K": {"300 K": [356, 296, 128, 49], "600 K": [-279, -212, 189, 87], "900 K": [-205, -212, -63, 111]}, "seebeck_coefficient_by_axis_microvolt_per_K": {"a": {"300 K": [535, 406, 221, 78], "600 K": [-178, 98, 301, 130], "900 K": [-133, -96, 235, 164]}, "b": {"300 K": [546, 358, 176, 45], "600 K": [116, 331, 256, 89], "900 K": [43, 108, 272, 127]}, "c": {"300 K": [582, 401, 216, 75], "600 K": [129, 364, 301, 122], "900 K": [94, 164, 313, 152]}}, "conductivity_over_relaxation_time_1e18_per_ohm_m_s": {"300 K": [0.067, 0.65, 6.1, 47], "600 K": [0.63, 0.77, 5.2, 44], "900 K": [2.6, 2.5, 5.1, 41]}, "conductivity_over_relaxation_time_by_axis_1e18_per_ohm_m_s": {"a": {"300 K": [0.03, 0.28, 2.9, 28], "600 K": [0.73, 0.57, 2.8, 28], "900 K": [3.2, 2.8, 3.4, 27]}, "b": {"300 K": [0.1, 0.97, 8.5, 46], "600 K": [0.55, 0.84, 6.1, 41], "900 K": [2.1, 2.1, 5.2, 37]}, "c": {"300 K": [0.072, 0.71, 7.0, 66], "600 K": [0.6, 0.89, 6.7, 63], "900 K": [2.5, 2.5, 6.8, 60]}}, "undoped_seebeck_coefficient_microvolt_per_K": {"300 K": -74, "600 K": -33, "900 K": -20}, "undoped_seebeck_coefficient_with_scattering_by_density_of_states_microvolt_per_K": {"300 K": -476, "600 K": -276, "900 K": -204}, "undoped_seebeck_coefficient_by_axis_microvolt_per_K": {"a": {"300 K": -391, "600 K": -198, "900 K": -136}, "b": {"300 K": 217, "600 K": 74, "900 K": 35}, "c": {"300 K": 20, "600 K": 85, "900 K": 86}}, "undoped_conductivity_over_relaxation_time_1e18_per_ohm_m_s": {"300 K": 0.016, "600 K": 0.65, "900 K": 2.6}, "undoped_conductivity_over_relaxation_time_by_axis_1e18_per_ohm_m_s": {"a": {"300 K": 0.018, "600 K": 0.79, "900 K": 3.3}, "b": {"300 K": 0.015, "600 K": 0.55, "900 K": 2.1}, "c": {"300 K": 0.015, "600 K": 0.6, "900 K": 2.5}}, "undoped_carriers_of_each_sign_per_cm3": {"300 K": 8.9e+16, "600 K": 4e+18, "900 K": 1.8e+19}, "fermi_level_below_the_valence_band_top_eV": {"300 K": [-0.1, -0.04, 0.02, 0.15], "600 K": [-0.2, -0.15, -0.03, 0.14], "900 K": [-0.25, -0.23, -0.11, 0.11]}, "conductivity_mass_in_electron_masses": {"300 K": [0.43, 0.43, 0.46, 0.61], "600 K": [0.53, 0.53, 0.54, 0.64], "900 K": [0.6, 0.6, 0.61, 0.68]}, "seebeck_mass_in_electron_masses": {"300 K": [1.9, 1.9, 2.0, 2.2], "600 K": [2.1, 2.1, 2.1, 2.1], "900 K": [2.1, 2.1, 2.1, 2.0]}, "highest_power_factor_over_relaxation_time_1e10_W_per_m_K2_s": {"300 K": 27, "600 K": 62, "900 K": 91}, "doping_at_that_power_factor_per_cm3": {"300 K": 3e+20, "600 K": 5e+20, "900 K": 8e+20}, "seebeck_coefficient_at_that_power_factor_microvolt_per_K": {"300 K": 135, "600 K": 158, "900 K": 164}, "gap_of_these_bands_eV": 0.28}, "ground_state": {"method": "r²SCAN", "program": "dft", "energy_above_hull_meV_per_atom": 9, "magnetic_order": "none"}, "notes_on_the_results": {"notes": ["The bands are r²SCAN's, corrected by a fit to HSE06's own levels at 51 k-points. Near the edges the fit misses a point that is left out of it by about 9 meV, on average.", "The bands have a gap of 0.28 eV, against a gap of 0.08 eV in r²SCAN with spin–orbit coupling. HSE06 was made self-consistent on a thin k-mesh, which can widen a narrow gap by about 0.05 eV.", "Within 0.3 eV of their top, the valence bands have maxima at a point near k = (0, 0.1, 0.22) (4 valleys) and at the zone-boundary point k = (0, 0.5, 0.5) (one valley, shared by 2 bands, 0.02 eV lower). Here k is in the reciprocal axes of the conventional cell. Near the valence band's top the fit misses one of HSE06's own levels by 53 meV, so a valley there may be only the fit's, and the holes' masses and coefficients may be well off. Valleys with a barrier of under 15 meV between them count as one.", "The undoped crystal's own electrons and holes change the coefficient by 10 μV/K or more up to 10¹⁸ per cm³ at 300 K, up to 10¹⁹ at 600 K and up to 10²⁰ at 900 K, and the second set's often at heavier doping and lower temperature too. Those values, of which some even have their sign reversed, hang on the gap, and on giving electrons and holes the same relaxation time.", "The remaining notes are on the crystal's structure and ground state.", "The crystal lies 9 meV per atom above another structure of this formula, a measured one (COD 2230972) in space group P2_12_12_1."]}, "run_times": {"this_property": ["r²SCAN+SOC single point with band energies, 13 runs (12 atoms, 72 k-points): from 15 s (bands at 9 k-points) to 41 s (bands at 57 k-points) on 16 vCPUs (AMD EPYC), summing to 6.8 min.", "Gaussian-process model of a hybrid's correction to the bands, 4 runs: 2 s each on 4 vCPUs (AMD EPYC), summing to 8 s.", "HSE06+SOC single point with band energies, 6 runs (12 atoms, 16 k-points, light settings): from 63 s (bands at 6 k-points) to 94 s (bands at 9 k-points) on 32 vCPUs, summing to 7.6 min.", "BoltzTraP2, band interpolation and Boltzmann transport (12 atoms, 9 bands, 609 irreducible k-points): 12 s on 4 vCPUs (AMD EPYC).", "BoltzTraP2, band interpolation and search for valleys (12 atoms, 9 bands, 609 irreducible k-points): 10 s on 4 vCPUs (AMD EPYC).", "Together these used 5.9 vCPU-hours."]}}